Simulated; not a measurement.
{"formula": "Au3Sb2", "space_group": "Ibam", "property": "optical response and colour of a metal", "method": {"name": "r²SCAN", "program": "dft", "known_error": "In our tests on 21 metals, its reflectance near 633 nm missed the measured one by 4 percentage points in the median, but by 19 to 28 in copper, TiN and AuAl₂, and in an earlier test by 38 in VN."}, "notes": ["The spectrum is that of independent particles, without local fields or spin–orbit coupling. The free electrons' damping isn't calculated, but taken as 0.1 eV. The transitions between bands are smeared by 0.1 eV, and their lifetimes, which would smooth peaks and dips, are left out.", "A reflectance is a flat surface's at normal incidence, and the colour is that of its mirror reflection in daylight. They and ε are means over polarisations. The film is free-standing and has that mean ε, and the sunlight is AM1.5G. The sphere is far smaller than the wavelength, and a value for a range is a mean over photon energy.", "r²SCAN puts the filled d bands of Au too high, so any transitions from them begin too low, in a true metal by some tenths of an eV.", "The lowest plasmon is taken as the first energy at which ε₁ rises through zero with an ε₂ under 2, or under 5 if that zero is sharp. The strongest peak of energy loss can lie far higher. Over 8 eV ε₁ often grazes zero, so the plasmon can be many eV wide, and another zero could have counted. Its energy hasn't been tested against measurement."], "structure": {"cell": {"a": 6.682, "b": 11.425, "c": 5.907}, "sites": [["Au", "4a", 0, 0, 0.25], ["Au", "8j", 0.1935, 0.3778, 0], ["Sb", "8j", 0.2131, 0.64, 0]], "relaxed_in": "r²SCAN", "starting_structure": "a calculated one from the Alexandria database"}, "values": {"unscreened_plasma_energy_of_free_electrons_eV": 5.89, "least_unscreened_plasma_energy_over_polarisations_eV": 4.79, "polarisation_of_plasmon_and_onset": "along c", "lowest_plasmon_eV": 10.33, "interband_onset_eV": null, "reflectance_percent": {"450 nm": 64, "550 nm": 69, "633 nm": 70, "650 nm": 70}, "permittivity_at_633_nm": {"ε1": -13, "ε2": 22}, "interband_ε2": {"0.5 eV": 91, "0.75 eV": 57, "1 eV": 48, "1.25 eV": 31, "1.5 eV": 26, "2 eV": 21, "3 eV": 12, "5 eV": 5.2}, "plasmonic_quality_−ε1/ε2_at_633_nm": 0.56, "colour_CIELAB": {"L*": 87, "a*": -2, "b*": 4, "C*": 4}, "sunlight_absorbed_by_an_opaque_piece_percent": 28, "daylight_through_a_10_nm_film_percent": 20, "width_of_hyperbolic_range_eV": 0.0, "absorption_of_a_small_sphere_in_water_um2_per_um3": {"400 to 700 nm": 14, "700 to 1350 nm": 3.4}, "mean_interband_ε2_from_800_to_2500_nm": 47}, "ground_state": {"method": "r²SCAN", "program": "dft", "energy_above_hull_meV_per_atom": 55, "magnetic_order": "none"}, "notes_on_the_results": {"notes": ["The free electrons' plasma energy is 5.89 eV (4.8 along a, 5.8 along b and 6.9 along c). The plasmon is given for light polarised along c, where the crystal conducts best. With the transitions between bands, the lowest plasmon lies at 10.33 eV, where that polarisation's ε₁ rises through zero and ε₂, with the free electrons' part, is 1.8.", "For light polarised along c, the ε₂ of the transitions between bands is already over 1 at 0.3 eV, the lowest energy that is looked at, so no onset is given. A clear window, in which it stays under 1 just above the plasmon, is looked for only where the plasmon lies under 5 eV.", "At 633 nm, by axis, ε is −2.2 + 31i along a, −20 + 18i along b and −15 + 18i along c. Depending on the polarisation, it reflects 62% along a, 77% along b and 72% along c, a contrast of 15 points.", "The absorption of a small sphere of it in water has no strong, clear peak between 0.5 and 5 eV, but rises to 102 μm² per μm³ by 5 eV. The sphere's plasmon needs ε₁ near −3.5 and a small ε₂.", "From 1.53 eV to 1.88 eV, ε₁ is negative for one polarisation and positive for another. But to count as hyperbolic it has to be larger in size than ε₂ in both, and no such range is 0.05 eV wide. Within that stretch it comes nearest at 1.72 eV, where ε is 3.4 + 29i along a, −24 + 20i along b and −20 + 23i along c."]}, "run_times": {"this_property": ["r²SCAN single point with independent-particle optics (10 atoms, 256 k-points, 155 bands, k·p interpolation between the k-points): 3.2 min on 4 vCPUs (Intel Xeon)."]}}